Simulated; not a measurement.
{"formula": "NaLa(SO4)2·H2O", "space_group": "P3_121", "property": "piezoelectric response", "method": {"name": "r²SCAN, from the Berry phases and stresses of strained cells, the Born charges and the vibrations at Γ, at 0 K", "program": "dft", "known_error": "In our tests of r²SCAN on three crystals like wurtzite, d₃₃ was 2 to 20% from the measured one, and a soft crystal's coefficients, or those whose electrons' and atoms' parts largely cancel, can be much further off."}, "notes": ["The remaining notes are on the crystal's structure and ground state.", "The gap in r²SCAN is typically 20 to 30% too narrow, by our tests."], "caution": "Some of these results are doubtful; see the notes after them.", "structure": {"cell": {"a": 7.075, "c": 12.956}, "sites": [["Na", "3a", 0.4759, 0, "1/3"], ["La", "3b", 0.435, 0, "5/6"], ["H", "6c", 0.06, 0.9534, 0.5311], ["S", "6c", 0.0119, 0.4551, 0.413], ["O", "3b", 0.0762, 0, "5/6"], ["O", "6c", 0.1171, 0.6191, 0.8459], ["O", "6c", 0.1322, 0.3953, 0.9854], ["O", "6c", 0.1345, 0.64, 0.3412], ["O", "6c", 0.1607, 0.4068, 0.473]], "relaxed_in": "r²SCAN", "starting_structure": "a measured one from the Crystallography Open Database"}, "values": {"largest_longitudinal_e_C_per_m2": null, "largest_longitudinal_d_pC_per_N": null, "largest_shear_d_pC_per_N": null, "size_of_hydrostatic_d_pC_per_N": null, "largest_longitudinal_g_mV_m_per_N": null, "largest_thickness_coupling_k2_percent": null, "largest_shear_thickness_coupling_k2_percent": null, "largest_clamped_film_e31f_C_per_m2": null, "largest_harvesting_figure_GPa": null, "e_C_per_m2": null, "d_pC_per_N": null}, "ground_state": {"method": "r²SCAN", "program": "dft", "energy_above_hull_meV_per_atom": 0, "magnetic_order": "none"}, "notes_on_the_results": {"notes": ["No reliable coefficients were found. A vibration at Γ is imaginary, at 148i cm⁻¹, so in r²SCAN the crystal would distort, unless zero-point motion or heat holds it. The response to a strain is given only at a minimum. That vibration's kinetic energy is 50% O and 46% H. Moving the atoms along the vibration at 148i cm⁻¹ would lower the space group to P3_1.", "The remaining notes are on the crystal's structure and ground state.", "Learned potentials relaxed some other structures of this formula and put them higher, and DFT didn't calculate them, so one may still be lower."]}, "run_times": {"this_property": ["r²SCAN DFPT Γ-point phonons, permittivity and Born charges with their ground state (45 atoms, 36 k-points, further k-points of its own for the field's response): 4.6 min on 16 vCPUs (Intel Xeon)."]}}